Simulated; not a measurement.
{"material": "amorphous SiO₂/largely crystalline HfO₂ with an oxide layer of 50% Ba and 50% In, at 3.6×10¹⁴ cations/cm²", "family": "thinner and thicker dipole layers between amorphous silica and largely crystalline hafnia", "design": {"dopant": "Ba", "codopant": "In", "share": 50, "cations": 4}, "added_cations_1e14_per_cm2": {"Ba": 1.81, "In": 1.81}, "method": "Learned potentials made this structure. NEP89 quenched the two films, and PET-MAD relaxed them, and then, with every mass set to 25 u, melted the middle of the stack at 5000 K, held it at 3200 K for 4.5 ps, cooled it to 1400 K in 9 ps and then to 100 K, and relaxed it. r²SCAN at 500 eV (PAW, Γ point, dipole correction) then relaxed it for up to 12 steps, towards 0.12 eV/Å. Atoms tagged 0 stayed where the potentials put them, and those tagged 2 moved as one body. The undoped stacks' and crystalline oxides' values were calculated beforehand in the DFT code, with the same PAW files. A threshold shift is the vacuum step of a blank, which is the same stack with a layer of HfO₂, less this stack's. The blank's layer has as many cations as this one. What HSE06 adds to the blank is taken from a blank with eight. No cell was tested for whether bonds still join the silica to the hafnia.", "check_against_measurements": "At this dose the method failed its check. With La, Al and Y, mean shifts from the blank were 0.165 V off, where predicting no shift gives 0.166, though the three came out in the measured order. From the stack with no layer, which wasn't the check's zero, they were 0.05 V off. The measured values were interpolated or scaled from other doses, and the other elements and quantities are unchecked at this one. No measured shift was compared for Ba. No measured shift was compared for In.", "limits": "There is no silicon channel, gate metal or fixed charge, and the layer was put at the interface by hand. The potentials have no explicit long-range electrostatics. PET-MAD's energies favour large dipoles more than r²SCAN's do, so it probably exaggerates differences between layers. The slab's free faces can set its gap. The melt's height is fixed by an assumed volume for each oxide, which the added thickness mostly repeats.", "note": "This is one small glass. Its step scatters from glass to glass by 0.6 to 1.2 V, depending on the layer, so only the mean of many is a prediction. A state's shares are as the DFT code divides it among the atoms, and another division would give other shares.", "zero_of_the_shifts": "The blank only adds HfO₂ to HfO₂, which should shift nothing, yet its vacuum step lies 0.21 ± 0.05 V from that of the stack with no layer, for an unknown cause. So the zero of these shifts is unsure by about that much, and those from the blank were mostly more negative than the measured ones.", "threshold_shift_of_all_cells_V": {"mean": -0.468, "standard_error": 0.082, "cells": 128, "mean_from_the_stack_with_no_layer": -0.255}, "r2SCAN": {"vacuum_step_hafnia_less_silica_eV": -1.646, "slab_gap_eV": 3.35, "highest_filled_state_shares": {"O": 0.93, "Si": 0.04, "Hf": 0.0, "In": 0.0, "Ba": 0.02}, "lowest_empty_state_shares": {"O": 0.54, "Si": 0.03, "Hf": 0.1, "In": 0.31, "Ba": 0.01}, "threshold_shift_V": 0.424, "largest_force_left_eV_per_angstrom": 0.036, "dopants": {"Ba": {"effective_coordination_number": 5.09, "oxygen_bond_angstrom": 2.677, "share_of_its_oxygens_on_Si": 0.64, "share_of_its_oxygens_on_Hf": 0.45}, "In": {"effective_coordination_number": 4.2, "oxygen_bond_angstrom": 2.112, "share_of_its_oxygens_on_Si": 0.6, "share_of_its_oxygens_on_Hf": 0.5}}, "Si_O_Si_bridges": 44, "oxygens_on_one_Si": 8, "O_O_bonds": 0}, "structure_from_the_learned_potentials": {"cell_angstrom": [10.5, 10.5, 28.0], "elements": "O O Si O Si O Si O O O O Si O Si O O Si O O O O O O Si O O O O Si O O O Si Si Si O O Si O O Si O Si O O Si Si O O Si O Si Si O Si Si O O O O O O O O O O O Si O O Si Si Hf O O Hf O Hf Hf O O O O O O Hf O Hf O O O O O Hf Hf O Hf Hf O O Hf Hf O O Hf Hf Hf O O Hf O Hf O O O O O O Hf Hf O O O Hf O Hf O O O O O O O O O O O O Hf O O O Hf Hf O In O O In Ba O O Ba", "tags": "111000110001001010101111110011110111101001001100010100001011100110110101222222112212222211212222122111211211212111222212121211211121111121121121111111111", "positions_angstrom": [[7.102, 2.726, 10.342], [3.153, 5.659, 9.972], [0.355, 6.164, 10.802], [10.055, 2.446, 9.036], [4.059, 4.326, 6.086], [10.076, 6.903, 7.877], [3.082, 5.951, 11.554], [6.932, 0.508, 11.716], [9.13, 8.247, 5.999], [6.52, 6.773, 7.84], [8.006, 0.011, 5.931], [4.334, 8.728, 10.907], [5.602, 4.932, 6.02], [1.937, 6.441, 5.778], [1.003, 7.347, 9.854], [5.473, 0.71, 6.668], [4.188, 3.298, 13.016], [7.048, 4.171, 8.072], [7.075, 7.028, 12.464], [9.766, 10.467, 7.784], [9.115, 0.453, 10.293], [5.562, 8.142, 10.005], [3.464, 9.527, 9.736], [3.611, 0.631, 9.445], [4.944, 3.905, 9.647], [9.497, 6.529, 11.58], [3.003, 5.303, 5.24], [2.064, 6.485, 7.403], [8.573, 0.301, 11.815], [2.857, 2.304, 13.052], [2.129, 3.407, 9.333], [3.777, 4.76, 12.41], [3.913, 1.186, 6.512], [7.874, 6.655, 11.174], [6.59, 4.088, 9.634], [4.525, 9.693, 12.216], [1.492, 6.024, 11.992], [9.46, 9.825, 6.294], [7.214, 5.306, 10.474], [7.665, 1.368, 8.125], [1.809, 9.397, 6.035], [8.033, 7.679, 9.871], [6.841, 5.403, 7.017], [6.835, 9.361, 8.044], [8.833, 9.385, 12.48], [0.623, 3.266, 9.927], [6.793, 7.977, 8.899], [0.389, 10.054, 5.51], [3.007, 0.001, 5.802], [1.879, 1.568, 11.909], [3.948, 2.685, 5.793], [3.452, 4.319, 9.131], [1.074, 7.456, 8.238], [0.328, 6.162, 5.473], [9.141, 1.09, 8.8], [9.542, 6.713, 6.351], [8.435, 2.841, 14.969], [3.537, 4.511, 7.566], [5.159, 1.021, 9.782], [1.566, 0.143, 12.586], [0.082, 4.783, 10.029], [3.166, 1.264, 7.958], [1.465, 8.93, 7.598], [0.73, 2.597, 11.418], [3.642, 7.448, 11.699], [2.218, 7.992, 5.273], [0.134, 0.944, 14.963], [6.063, 1.652, 10.976], [8.254, 5.712, 6.237], [2.734, 1.328, 10.575], [6.946, 0.243, 7.174], [9.14, 1.413, 14.524], [9.855, 8.851, 22.323], [2.851, 2.354, 20.754], [8.1, 4.758, 22.75], [8.104, 0.944, 21.235], [9.849, 2.356, 20.751], [4.602, 0.944, 21.238], [4.584, 5.134, 17.476], [8.15, 8.936, 18.748], [2.852, 7.601, 20.738], [1.103, 9.996, 22.755], [6.365, 6.438, 17.089], [8.106, 10.0, 22.756], [9.853, 5.074, 20.935], [6.354, 8.852, 22.327], [6.352, 10.328, 20.946], [1.105, 6.189, 21.218], [6.403, 9.283, 16.968], [7.996, 1.188, 19.078], [4.6, 9.999, 22.76], [1.272, 8.963, 18.239], [9.858, 7.602, 20.735], [2.854, 3.607, 22.336], [6.352, 3.61, 22.331], [8.101, 2.314, 22.707], [2.805, 2.438, 18.616], [9.851, 3.608, 22.333], [9.854, 10.328, 20.939], [8.093, 3.748, 18.892], [4.714, 0.088, 17.145], [8.162, 5.17, 17.48], [4.604, 2.312, 22.711], [6.37, 3.973, 16.959], [6.36, 7.867, 18.502], [1.103, 0.943, 21.233], [9.905, 2.571, 18.683], [1.074, 6.476, 19.078], [1.103, 7.553, 22.694], [9.915, 7.918, 18.438], [1.103, 4.752, 22.751], [1.132, 5.105, 17.542], [4.622, 3.736, 18.883], [4.393, 8.94, 18.343], [6.353, 5.075, 20.93], [8.106, 7.559, 22.689], [6.348, 2.354, 20.751], [2.855, 5.072, 20.937], [2.811, 7.756, 18.639], [8.104, 6.192, 21.216], [4.787, 0.304, 15.118], [4.604, 4.756, 22.752], [8.103, 6.44, 19.034], [2.853, 8.85, 22.326], [6.358, 1.368, 17.055], [8.141, 10.452, 17.295], [1.099, 2.309, 22.708], [4.636, 6.445, 19.065], [9.749, 9.209, 16.779], [2.018, 9.486, 15.292], [6.355, 7.605, 20.737], [8.051, 0.329, 15.175], [1.156, 3.757, 18.99], [1.113, 1.268, 19.112], [5.226, 2.456, 12.107], [9.926, 4.018, 17.163], [4.607, 7.558, 22.689], [9.79, 1.208, 17.284], [6.373, 2.616, 18.689], [2.853, 10.326, 20.942], [2.834, 3.933, 17.097], [4.643, 1.199, 19.005], [4.604, 6.191, 21.216], [0.945, 0.017, 16.651], [2.871, 6.433, 17.126], [6.448, 2.497, 15.239], [4.838, 3.473, 14.477], [2.804, 0.976, 17.122], [3.24, 10.411, 13.841], [0.233, 8.458, 13.595], [9.867, 6.46, 17.057], [9.081, 1.429, 12.876], [6.58, 8.955, 13.851]]}, "structure_after_r2SCAN": {"cell_angstrom": [10.5, 10.5, 28.0], "elements": "O O Si O Si O Si O O O O Si O Si O O Si O O O O O O Si O O O O Si O O O Si Si Si O O Si O O Si O Si O O Si Si O O Si O Si Si O Si Si O O O O O O O O O O O Si O O Si Si Hf O O Hf O Hf Hf O O O O O O Hf O Hf O O O O O Hf Hf O Hf Hf O O Hf Hf O O Hf Hf Hf O O Hf O Hf O O O O O O Hf Hf O O O Hf O Hf O O O O O O O O O O O O Hf O O O Hf Hf O In O O In Ba O O Ba", "tags": "111000110001001010101111110011110111101001001100010100001011100110110101222222112212222211212222122111211211212111222212121211211121111121121121111111111", "positions_angstrom": [[7.095, 2.743, 10.338], [3.147, 5.723, 9.908], [0.319, 6.193, 10.786], [10.055, 2.446, 9.036], [4.059, 4.326, 6.086], [10.076, 6.903, 7.877], [3.046, 6.0, 11.487], [6.946, 0.523, 11.692], [9.13, 8.247, 5.999], [6.52, 6.773, 7.84], [8.006, 0.011, 5.931], [4.319, 8.737, 10.85], [5.602, 4.932, 6.02], [1.937, 6.441, 5.778], [0.982, 7.377, 9.854], [5.473, 0.71, 6.668], [4.157, 3.357, 12.948], [7.048, 4.171, 8.072], [7.047, 7.023, 12.465], [9.766, 10.467, 7.784], [9.108, 0.362, 10.227], [5.53, 8.118, 9.963], [3.443, 9.554, 9.703], [3.616, 0.655, 9.436], [4.931, 3.933, 9.662], [9.476, 6.541, 11.588], [3.003, 5.303, 5.24], [2.064, 6.485, 7.403], [8.587, 0.309, 11.747], [2.839, 2.358, 13.005], [2.106, 3.461, 9.305], [3.751, 4.794, 12.304], [3.913, 1.186, 6.512], [7.86, 6.66, 11.181], [6.579, 4.103, 9.63], [4.566, 9.717, 12.125], [1.469, 6.022, 11.955], [9.46, 9.825, 6.294], [7.206, 5.319, 10.467], [7.665, 1.368, 8.125], [1.809, 9.397, 6.035], [8.018, 7.697, 9.89], [6.841, 5.403, 7.017], [6.835, 9.361, 8.044], [8.855, 9.44, 12.497], [0.602, 3.323, 9.894], [6.793, 7.977, 8.899], [0.389, 10.054, 5.51], [3.007, 0.001, 5.802], [1.86, 1.629, 11.853], [3.948, 2.685, 5.793], [3.446, 4.348, 9.126], [1.074, 7.456, 8.238], [0.328, 6.162, 5.473], [9.141, 1.09, 8.8], [9.542, 6.713, 6.351], [8.533, 3.139, 14.556], [3.537, 4.511, 7.566], [5.17, 1.028, 9.765], [1.556, 0.173, 12.454], [0.04, 4.833, 9.975], [3.166, 1.264, 7.958], [1.465, 8.93, 7.598], [0.745, 2.692, 11.388], [3.593, 7.495, 11.666], [2.218, 7.992, 5.273], [0.246, 1.244, 14.668], [6.063, 1.662, 10.96], [8.254, 5.712, 6.237], [2.777, 1.412, 10.555], [6.946, 0.243, 7.174], [9.247, 1.689, 14.219], [9.893, 9.164, 21.834], [2.889, 2.667, 20.265], [8.138, 5.071, 22.26], [8.142, 1.257, 20.745], [9.887, 2.669, 20.262], [4.64, 1.257, 20.748], [4.632, 5.432, 16.932], [8.185, 9.233, 18.343], [2.89, 7.915, 20.248], [1.141, 10.309, 22.266], [6.399, 6.779, 16.563], [8.144, 10.313, 22.266], [9.891, 5.387, 20.446], [6.392, 9.166, 21.838], [6.39, 10.642, 20.456], [1.143, 6.502, 20.728], [6.452, 9.592, 16.572], [8.025, 1.522, 18.643], [4.638, 10.312, 22.271], [1.284, 9.278, 17.911], [9.896, 7.915, 20.246], [2.892, 3.92, 21.846], [6.39, 3.923, 21.841], [8.139, 2.627, 22.217], [2.868, 2.804, 18.13], [9.889, 3.921, 21.844], [9.892, 10.641, 20.45], [8.149, 4.089, 18.423], [4.754, 0.404, 16.756], [8.201, 5.474, 16.963], [4.642, 2.625, 22.222], [6.46, 4.294, 16.513], [6.392, 8.15, 18.035], [1.141, 1.256, 20.744], [9.937, 2.941, 18.216], [1.116, 6.766, 18.585], [1.141, 7.866, 22.204], [9.941, 8.21, 17.986], [1.141, 5.065, 22.262], [1.176, 5.424, 17.038], [4.658, 4.061, 18.366], [4.427, 9.243, 17.917], [6.391, 5.388, 20.44], [8.144, 7.873, 22.199], [6.386, 2.668, 20.261], [2.893, 5.385, 20.448], [2.847, 8.056, 18.14], [8.142, 6.506, 20.726], [4.899, 0.572, 14.759], [4.642, 5.069, 22.262], [8.148, 6.746, 18.523], [2.891, 9.164, 21.836], [6.405, 1.671, 16.66], [8.176, 10.761, 16.931], [1.137, 2.622, 22.218], [4.67, 6.736, 18.553], [9.804, 9.543, 16.387], [2.139, 9.704, 15.193], [6.393, 7.918, 20.247], [8.083, 0.663, 14.851], [1.2, 4.075, 18.5], [1.16, 1.558, 18.566], [5.235, 2.462, 12.115], [9.967, 4.352, 16.68], [4.644, 7.872, 22.199], [9.783, 1.55, 16.873], [6.424, 2.964, 18.225], [2.891, 10.64, 20.452], [2.86, 4.266, 16.607], [4.685, 1.532, 18.57], [4.641, 6.504, 20.727], [1.013, 0.39, 16.424], [2.904, 6.763, 16.6], [6.566, 2.661, 14.791], [4.832, 3.644, 14.376], [2.896, 1.366, 16.671], [3.285, 10.515, 13.644], [0.269, 8.539, 13.653], [9.926, 6.807, 16.526], [9.165, 1.554, 12.596], [6.602, 9.027, 13.784]]}, "run_times": ["melt and quench of 2 cells with the learned potential PET-MAD, 64 runs (153 atoms): 2,117 to 4,718 s each on 4 vCPUs (AMD EPYC, Intel Xeon).", "r²SCAN relaxation, 128 runs (153 atoms): 93 to 873 s each on 16 vCPUs (AMD EPYC, Intel Xeon).", "HSE06 single point, 4 runs (153 atoms): 339 to 853 s each on 16 vCPUs (AMD EPYC, Intel Xeon)."]}